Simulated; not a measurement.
{"material": "amorphous SiO₂/largely crystalline HfO₂ with an oxide layer of Mo", "family": "dipole layers between amorphous silica and largely crystalline hafnia", "design": {"dopant": "Mo", "codopant": null, "share": 50}, "added_cations_1e14_per_cm2": {"Mo": 7.26}, "method": "Learned potentials made this structure. NEP89 quenched the two films, and PET-MAD relaxed them, and then, with every mass set to 25 u, melted the middle of the stack at 5000 K, held it at 3200 K for 4.5 ps, cooled it to 1400 K in 9 ps and then to 100 K, and relaxed it. r²SCAN at 500 eV (PAW, Γ point, dipole correction) then relaxed it for up to 12 steps, towards 0.12 eV/Å. Atoms tagged 0 stayed where the potentials put them, and those tagged 2 moved as one body. The undoped stacks' and crystalline oxides' values were calculated beforehand in the DFT code, with the same PAW files. A threshold shift is the vacuum step of a blank, which is the same stack with a layer of HfO₂, less this stack's.", "check_against_measurements": "This method missed its check: for six elements, differences between mean shifts were 0.32 V off, where 0.25 was allowed and predicting no change gives 0.44. That supports a large change's direction, and not its size. The other quantities are unchecked. No measured shift was compared for Mo.", "limits": "There is no silicon channel, gate metal or fixed charge, and the layer was put at the interface by hand. The potentials have no explicit long-range electrostatics. PET-MAD's energies favour large dipoles more than r²SCAN's do, so it probably exaggerates differences between layers. The slab's free faces can set its gap. The melt's height is fixed by an assumed volume for each oxide, which the added thickness mostly repeats.", "note": "This is one small glass. Its step scatters from glass to glass by 0.6 to 1.2 V, depending on the layer, so only the mean of many is a prediction. A state's shares are as the DFT code divides it among the atoms, and another division would give other shares.", "zero_of_the_shifts": "The blank only adds HfO₂ to HfO₂, which should shift nothing, yet its vacuum step lies 0.26 ± 0.05 V from that of the stack with no layer, for an unknown cause. So the zero of these shifts is unsure by about that much, and those from the blank were mostly more negative than the measured ones. This layer's mean shift is negative from the blank and positive from the stack with no layer, so the calculation doesn't show which way it moves a threshold.", "threshold_shift_of_all_cells_V": {"mean": -0.252, "standard_error": 0.083, "cells": 124, "mean_from_the_stack_with_no_layer": 0.008}, "r2SCAN": {"vacuum_step_hafnia_less_silica_eV": -2.544, "slab_gap_eV": 1.631, "highest_filled_state_shares": {"O": 0.96, "Si": 0.03, "Hf": 0.01, "Mo": 0.01}, "lowest_empty_state_shares": {"O": 0.4, "Si": 0.0, "Hf": 0.04, "Mo": 0.57}, "threshold_shift_V": 1.192, "largest_force_left_eV_per_angstrom": 2.211, "dopants": {"Mo": {"effective_coordination_number": 4.06, "oxygen_bond_angstrom": 1.8, "share_of_its_oxygens_on_Si": 0.06, "share_of_its_oxygens_on_Hf": 0.64}}, "Si_O_Si_bridges": 47, "oxygens_on_one_Si": 2, "O_O_bonds": 0}, "structure_from_the_learned_potentials": {"cell_angstrom": [10.5, 10.5, 31.0], "elements": "O O O O Si O O Si O Si O Si O O O O O Si Si O O Si Si Si O Si O O O Si O O O Si Si O O O Si O Si O O Si O Si O O Si O O O O O Si O O O O O O Si O Si Si O O O Si O O Si O O Hf O O O O O Hf O Hf Hf O O O Hf Hf O Hf Hf O O Hf Hf O O O O O O O O O Hf O O Hf Hf O O O O O O O Hf O O O Hf Hf Hf O Hf Hf O O O Hf O O O Hf O O O Hf O Hf O Hf O O Mo O Mo O Mo O O O Mo O O Mo O Mo O O O O O O O Mo O O O O O O Mo O O", "tags": "11101010110011101010101001111111010100000111000000000001100111001111000111221212221211212222211111112212122121221211212111211122221221122111212211111111111111111111111111111111", "positions_angstrom": [[2.62, 5.987, 11.579], [7.768, 8.193, 9.932], [9.773, 2.169, 12.212], [5.884, 2.443, 5.669], [0.723, 1.718, 11.657], [0.564, 1.267, 5.584], [7.099, 1.679, 12.157], [8.22, 1.629, 8.469], [8.792, 5.899, 9.428], [3.778, 5.464, 10.589], [4.979, 0.571, 7.434], [3.121, 4.092, 7.852], [7.108, 8.473, 12.662], [0.662, 9.414, 9.896], [0.901, 7.891, 12.069], [8.508, 2.124, 5.43], [9.275, 9.338, 11.712], [9.2, 8.319, 6.046], [1.57, 8.319, 9.146], [8.0, 7.351, 5.44], [5.664, 0.712, 10.145], [5.835, 0.018, 8.688], [8.16, 8.18, 11.528], [1.862, 1.843, 8.946], [3.276, 1.653, 5.8], [4.45, 7.842, 9.185], [8.448, 1.973, 9.98], [3.171, 5.008, 9.162], [0.094, 5.263, 11.385], [1.144, 6.492, 11.242], [8.195, 4.099, 11.41], [1.069, 6.876, 9.668], [7.012, 6.582, 7.717], [9.016, 5.425, 10.977], [3.934, 6.487, 6.339], [3.092, 8.587, 9.653], [9.583, 1.3, 7.666], [5.411, 6.386, 5.644], [4.66, 1.943, 6.619], [0.157, 7.94, 5.397], [6.974, 6.236, 6.116], [0.994, 0.175, 12.152], [3.186, 2.015, 9.883], [8.347, 2.48, 11.496], [1.915, 0.639, 7.855], [9.534, 1.0, 6.062], [1.792, 3.168, 7.984], [2.84, 7.321, 5.48], [8.152, 7.243, 8.678], [7.395, 0.229, 8.281], [2.162, 9.77, 5.594], [4.149, 7.168, 7.78], [7.429, 4.682, 5.798], [3.195, 5.057, 6.564], [1.643, 8.293, 5.977], [4.464, 1.815, 12.203], [4.843, 6.659, 10.242], [9.048, 9.944, 5.795], [7.467, 2.858, 7.711], [8.589, 6.672, 11.896], [4.266, 4.091, 11.261], [5.702, 0.895, 11.774], [4.41, 3.12, 7.708], [1.981, 0.748, 6.209], [3.443, 2.684, 11.365], [0.66, 1.745, 10.016], [5.554, 8.953, 8.89], [1.969, 2.684, 12.076], [7.337, 3.072, 6.103], [9.196, 7.953, 7.649], [1.437, 8.235, 7.574], [0.367, 9.333, 11.501], [7.483, 0.653, 21.584], [5.335, 2.439, 17.701], [2.206, 0.543, 25.175], [0.454, 6.941, 25.599], [0.53, 3.276, 21.979], [2.209, 9.79, 23.591], [7.348, 3.263, 21.829], [5.707, 9.797, 23.587], [9.205, 0.544, 25.173], [5.706, 7.27, 23.788], [7.75, 2.074, 20.103], [5.706, 0.547, 25.172], [3.958, 3.763, 22.029], [9.919, 10.142, 17.276], [5.706, 2.02, 23.782], [7.438, 6.873, 16.544], [7.457, 8.384, 24.071], [7.457, 4.501, 25.544], [5.706, 5.796, 25.176], [0.458, 3.129, 24.073], [3.957, 4.5, 25.548], [7.544, 8.892, 17.215], [9.17, 9.924, 21.504], [0.608, 2.19, 20.158], [5.42, 1.359, 20.112], [2.261, 9.126, 20.134], [5.778, 8.88, 20.01], [3.919, 8.751, 21.906], [0.456, 4.499, 25.544], [9.207, 7.265, 23.778], [9.437, 0.789, 19.99], [7.459, 6.944, 25.598], [7.505, 8.649, 21.957], [7.457, 3.133, 24.07], [2.206, 7.262, 23.785], [6.944, 3.778, 19.15], [3.955, 8.382, 24.075], [9.231, 4.797, 21.475], [7.457, 9.751, 25.546], [0.455, 9.749, 25.542], [7.425, 5.757, 21.692], [2.206, 2.012, 23.783], [0.822, 0.582, 21.66], [9.378, 7.209, 16.016], [3.954, 6.942, 25.603], [5.75, 4.534, 21.401], [9.207, 2.015, 23.784], [0.635, 7.505, 18.371], [3.907, 0.709, 22.016], [2.162, 4.651, 21.454], [3.956, 3.133, 24.073], [3.332, 9.122, 16.558], [6.619, 10.491, 15.122], [4.006, 7.74, 19.931], [2.206, 5.793, 25.176], [5.706, 4.548, 23.589], [3.956, 1.692, 25.599], [3.958, 9.75, 25.548], [5.72, 10.17, 21.512], [7.455, 1.694, 25.597], [9.204, 9.793, 23.588], [9.344, 3.338, 20.08], [7.296, 7.257, 20.291], [9.207, 4.542, 23.587], [0.456, 1.69, 25.602], [4.524, 1.732, 14.99], [0.583, 7.272, 20.395], [1.728, 3.767, 19.788], [9.206, 5.795, 25.17], [2.902, 2.575, 17.586], [0.457, 8.378, 24.07], [2.208, 4.541, 23.592], [6.371, 7.52, 15.036], [0.554, 6.948, 16.657], [5.297, 6.321, 20.581], [5.686, 1.107, 16.028], [0.483, 5.807, 21.81], [1.456, 1.804, 16.807], [0.991, 2.496, 15.35], [5.304, 10.055, 12.564], [0.246, 2.075, 18.081], [6.952, 3.955, 17.272], [7.01, 6.752, 18.443], [3.779, 7.872, 18.011], [5.513, 8.494, 13.663], [8.402, 4.875, 16.93], [2.474, 10.3, 21.512], [0.961, 5.314, 16.598], [7.098, 2.593, 16.093], [2.627, 1.235, 19.926], [4.699, 0.026, 17.186], [2.492, 6.451, 20.482], [8.773, 8.858, 19.724], [7.51, 0.989, 18.298], [8.512, 9.978, 18.18], [5.865, 5.149, 16.637], [9.263, 6.385, 20.153], [4.425, 3.863, 19.674], [1.939, 0.084, 16.61], [4.648, 7.296, 12.896], [1.784, 7.89, 15.791], [4.159, 2.288, 19.049], [4.188, 9.097, 14.834], [0.234, 8.576, 21.868]]}, "structure_after_r2SCAN": {"cell_angstrom": [10.5, 10.5, 31.0], "elements": "O O O O Si O O Si O Si O Si O O O O O Si Si O O Si Si Si O Si O O O Si O O O Si Si O O O Si O Si O O Si O Si O O Si O O O O O Si O O O O O O Si O Si Si O O O Si O O Si O O Hf O O O O O Hf O Hf Hf O O O Hf Hf O Hf Hf O O Hf Hf O O O O O O O O O Hf O O Hf Hf O O O O O O O Hf O O O Hf Hf Hf O Hf Hf O O O Hf O O O Hf O O O Hf O Hf O Hf O O Mo O Mo O Mo O O O Mo O O Mo O Mo O O O O O O O Mo O O O O O O Mo O O", "tags": "11101010110011101010101001111111010100000111000000000001100111001111000111221212221211212222211111112212122121221211212111211122221221122111212211111111111111111111111111111111", "positions_angstrom": [[2.589, 6.028, 11.604], [7.724, 8.17, 9.931], [9.759, 2.208, 12.211], [5.884, 2.443, 5.669], [0.687, 1.696, 11.648], [0.564, 1.267, 5.584], [7.091, 1.762, 12.135], [8.22, 1.629, 8.469], [8.814, 5.911, 9.414], [3.728, 5.484, 10.602], [4.979, 0.571, 7.434], [3.121, 4.092, 7.852], [6.787, 8.167, 12.519], [0.5, 9.368, 9.9], [0.791, 7.884, 12.065], [8.508, 2.124, 5.43], [9.11, 9.311, 11.819], [9.2, 8.319, 6.046], [1.494, 8.331, 9.148], [8.0, 7.351, 5.44], [5.663, 0.82, 10.096], [5.835, 0.018, 8.688], [8.043, 8.109, 11.536], [1.862, 1.843, 8.946], [3.276, 1.653, 5.8], [4.38, 7.866, 9.193], [8.47, 1.961, 9.98], [3.159, 5.006, 9.171], [0.098, 5.23, 11.364], [1.106, 6.496, 11.245], [8.172, 4.123, 11.363], [1.05, 6.87, 9.671], [7.012, 6.582, 7.717], [9.031, 5.423, 10.951], [3.934, 6.487, 6.339], [3.016, 8.619, 9.652], [9.583, 1.3, 7.666], [5.411, 6.386, 5.644], [4.66, 1.943, 6.619], [0.157, 7.94, 5.397], [6.974, 6.236, 6.116], [0.868, 0.144, 12.147], [3.167, 2.03, 9.912], [8.351, 2.521, 11.471], [1.915, 0.639, 7.855], [9.534, 1.0, 6.062], [1.792, 3.168, 7.984], [2.84, 7.321, 5.48], [8.152, 7.243, 8.678], [7.395, 0.229, 8.281], [2.162, 9.77, 5.594], [4.149, 7.168, 7.78], [7.429, 4.682, 5.798], [3.195, 5.057, 6.564], [1.643, 8.293, 5.977], [4.454, 1.852, 12.228], [4.765, 6.714, 10.298], [9.048, 9.944, 5.795], [7.467, 2.858, 7.711], [8.62, 6.654, 11.894], [4.196, 4.117, 11.306], [5.712, 1.018, 11.704], [4.41, 3.12, 7.708], [1.981, 0.748, 6.209], [3.401, 2.698, 11.392], [0.657, 1.734, 10.015], [5.496, 8.982, 8.958], [1.941, 2.626, 12.125], [7.337, 3.072, 6.103], [9.196, 7.953, 7.649], [1.437, 8.235, 7.574], [0.205, 9.307, 11.508], [7.386, 2.208, 21.798], [5.26, 3.865, 17.894], [2.112, 2.128, 25.389], [0.36, 8.527, 25.813], [0.421, 4.858, 22.208], [2.116, 11.375, 23.805], [7.271, 4.807, 22.073], [5.613, 11.382, 23.801], [9.111, 2.129, 25.387], [5.613, 8.855, 24.002], [7.658, 3.638, 20.359], [5.612, 2.132, 25.386], [3.891, 5.319, 22.208], [10.107, 11.936, 17.574], [5.612, 3.605, 23.996], [7.698, 8.408, 16.798], [7.364, 9.969, 24.285], [7.363, 6.086, 25.758], [5.612, 7.381, 25.39], [0.364, 4.714, 24.287], [3.864, 6.086, 25.762], [7.812, 10.535, 17.22], [9.087, 11.485, 21.72], [0.505, 3.755, 20.416], [5.293, 2.867, 20.317], [2.137, 10.614, 20.377], [5.682, 10.439, 20.253], [3.83, 10.331, 22.113], [0.362, 6.084, 25.758], [9.113, 8.85, 23.992], [9.355, 2.366, 20.229], [7.366, 8.529, 25.812], [7.447, 10.204, 22.154], [7.363, 4.719, 24.284], [2.112, 8.847, 23.999], [6.709, 5.321, 19.509], [3.861, 9.967, 24.289], [9.139, 6.386, 21.689], [7.363, 11.337, 25.76], [0.361, 11.334, 25.756], [7.319, 7.292, 21.854], [2.113, 3.598, 23.997], [0.707, 2.133, 21.934], [9.621, 8.626, 16.226], [3.86, 8.527, 25.817], [5.685, 6.044, 21.507], [9.114, 3.6, 23.998], [0.708, 8.911, 18.595], [3.803, 2.249, 22.27], [2.09, 6.194, 21.666], [3.862, 4.718, 24.287], [3.581, 10.407, 16.623], [6.743, 12.284, 15.067], [3.938, 9.275, 20.155], [2.112, 7.378, 25.39], [5.612, 6.133, 23.803], [3.862, 3.278, 25.813], [3.864, 11.336, 25.762], [5.607, 11.746, 21.731], [7.361, 3.279, 25.811], [9.11, 11.378, 23.802], [9.226, 4.914, 20.297], [7.209, 8.834, 20.49], [9.113, 6.127, 23.801], [0.362, 3.276, 25.816], [4.458, 3.266, 14.988], [0.544, 8.825, 20.63], [1.642, 5.299, 20.015], [9.112, 7.38, 25.384], [2.77, 3.67, 17.803], [0.363, 9.964, 24.284], [2.115, 6.126, 23.806], [6.636, 8.34, 15.186], [0.767, 8.278, 16.9], [5.232, 7.848, 20.719], [5.669, 2.695, 16.012], [0.413, 7.368, 22.017], [1.232, 2.828, 17.112], [0.847, 3.516, 15.644], [5.378, 10.14, 12.455], [0.239, 3.655, 18.384], [6.704, 5.482, 17.565], [6.962, 8.458, 18.611], [3.828, 9.345, 18.234], [5.458, 8.806, 13.748], [8.189, 6.438, 17.27], [2.363, 11.868, 21.698], [1.062, 6.627, 16.9], [6.915, 4.268, 16.232], [2.49, 2.698, 20.22], [4.846, 1.413, 17.103], [2.452, 7.981, 20.738], [8.706, 10.482, 19.856], [7.536, 2.57, 18.468], [8.586, 11.622, 18.348], [5.507, 6.577, 17.124], [9.186, 8.002, 20.394], [4.196, 5.349, 19.77], [2.081, 1.221, 16.895], [4.248, 7.618, 13.528], [2.031, 9.103, 15.987], [4.036, 3.75, 19.189], [4.608, 9.963, 15.03], [0.123, 10.132, 22.09]]}, "run_times": ["melt and quench of 2 cells with the learned potential PET-MAD, 64 runs (176 atoms): 2,245 to 7,920 s each on 4 vCPUs (AMD EPYC, Intel Xeon).", "r²SCAN relaxation, 128 runs (176 atoms): 134 to 1,519 s each on 16 vCPUs (AMD EPYC, Intel Xeon).", "HSE06 single point, 4 runs (176 atoms): 613 to 1,022 s each on 16 vCPUs (AMD EPYC, Intel Xeon)."]}